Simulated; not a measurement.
{"guest": "Ti", "face": "NiAl(100)", "about": "Ti in place of Ni, from the face inwards. That bears on whether it gathers at the face of a growing film of NiAl, or is buried in it. The face was cut from the crystal with a = 2.88 Å, with Al outermost.", "method": "Plane-wave PAW DFT in VASP 6.6.1, with its usual datasets at 450 eV. rev-vdW-DF2 made the structures, from the proposals of the learned potential PET-MAD. RPBE, BEEF-vdW and r²SCAN+rVV10 are single points on those, with all lengths scaled to each one's own lattice. The face is an ideal one, in a small cell with no other defect, and energies are electronic unless they say otherwise. The slab is Al40Ni32, 11.5 Å thick with its lowest 24 atoms held, in a cell of 0.66 nm² by 25 Å. Its k-mesh is 3×3 for structures and 4×4 shifted for energies, which are extrapolated from a Gaussian smearing of 0.2 eV, and have a dipole correction. The slab's runs have no spin, and each state was tested for a magnet from one start in rev-vdW-DF2. Against rev-vdW-DF2's, lengths are +1.3% in RPBE, +0.7% in BEEF-vdW, -0.7% in r²SCAN+rVV10. The guest is counted from solid Ti, and the atom that it replaces from ferromagnetic solid Ni, which needn't be in equilibrium with this compound.", "search": "One Ni atom was replaced in each of 2 of its planes. At each site, PET-MAD relaxed 32 starts up to 1.5 Å off the site, and DFT the lowest one or two that stayed within 2.4 Å of it and left the other atoms on theirs. Any structure in which whole planes of the film had slid was set aside, even if lower, since these values are for the unfaulted film. The guest may be lower between the atoms, on top of the face, or where a neighbour has filled the site, none of which is sought here, and nor is any barrier.", "known_errors": ["Our check against measurements, mostly quoted ones, had only lone atoms in pure metals, with no halogen and only two on a lattice site. It added the interstitials' zero-point energies. For the deepest H's energy against the enthalpy of solution in the bulk, in 14 cases (H), rev-vdW-DF2 was off by a mean 0.11 eV (24% of their mean size), and by 21% in the changes between them, which met our mark. The first figure is 42% in RPBE, 52% in BEEF-vdW and 23% in r²SCAN+rVV10. For the face's state against the deepest, beside the enthalpy of segregation, in 15 cases (C, S, Si and H), rev-vdW-DF2 was off by a mean 0.29 eV (23% of their mean size), and by 56% in the changes between them, which missed our mark. The first figure is 25% in RPBE, 25% in BEEF-vdW and 30% in r²SCAN+rVV10. Those on a lattice site were off by 0.70 eV (50%) and 0.75 eV (79%), against measurements that we had marked beforehand as weak.", "In random samples, the differences between a case's states and tops moved by a mean 0.01 eV (1% of their mean size) and at most 0.10 eV, in 174 cases, with two more k-points each way in rev-vdW-DF2. Lone atoms' formation energies then moved by a mean 0.01 eV (1% of their mean size) and at most 0.14 eV, in 171 cases. The Bader charges' grid wasn't tested.", "Our DFT code, a second code with its own datasets, differed on the energies between states and tops by a mean 0.02 eV (1% of their mean size) and at most 0.14 eV, in 122 cases, and in r²SCAN+rVV10 by a mean 0.02 eV (1% of their mean size) and at most 0.15 eV, in 122 cases. It didn't repeat the formation energies.", "On lattice sites, a larger slab moved those differences in rev-vdW-DF2 by a mean 0.11 eV (13% of their mean size) and at most 0.53 eV, in 18 cases, and the formation energies by a mean 0.09 eV (5% of their mean size) and at most 0.59 eV, in 20 cases.", "Between the atoms, a larger slab moved those differences in rev-vdW-DF2 by a mean 0.08 eV (4% of their mean size) and at most 0.37 eV, in 9 cases, and the formation energies by a mean 0.05 eV (4% of their mean size) and at most 0.20 eV, in 9 cases.", "With three times the starts, on the same potential, 1 of 119 states and 1 of 15 tops were new or over 0.05 eV lower."], "sites": [{"site_under_the_outermost_atoms_Å": 1.4, "the_guest_lies": "in the site", "formation_energy_eV": {"rev-vdW-DF2": 1.21, "RPBE": 1.16, "BEEF-vdW": 1.18, "r²SCAN+rVV10": 1.41, "range": "0.25 eV, 20% of their mean size", "signs": "agree"}, "energy_over_that_at_4.3_Å_eV": {"rev-vdW-DF2": -0.68, "RPBE": -0.65, "BEEF-vdW": -0.67, "r²SCAN+rVV10": -0.72, "range": "0.07 eV, 10% of their mean size", "signs": "agree"}, "in_rev-vdW-DF2": {"move_off_the_site_Å": 0.3, "height_over_the_clean_face's_outermost_atoms_Å": -1.06, "nearest_neighbours_Å": {"Al": [2.59, 2.6, 2.6, 2.6, 2.72, 2.72, 2.72, 2.72], "Ni": [2.66, 2.66, 2.99, 2.99]}, "bader_charge_e": 0.79, "largest_move_of_a_film_atom_Å": 0.37, "it_and_its_neighbours_Å": "Ti 0.00 0.00 -1.06; Al -2.25 -0.20 0.22; Al 0.20 2.25 0.22; Al -0.20 -2.25 0.23; Al 2.24 0.20 0.23; Ni 1.88 -1.88 -1.14; Ni -1.88 1.88 -1.14; Al 0.00 -2.05 -2.85; Al 2.05 0.00 -2.85; Al -2.06 0.00 -2.85; Al 0.00 2.06 -2.85; Ni 2.09 2.09 -1.50; Ni -2.09 -2.09 -1.50"}}, {"site_under_the_outermost_atoms_Å": 4.3, "the_guest_lies": "in the site", "formation_energy_eV": {"rev-vdW-DF2": 1.88, "RPBE": 1.81, "BEEF-vdW": 1.85, "r²SCAN+rVV10": 2.12, "range": "0.31 eV, 16% of their mean size", "signs": "agree"}, "in_rev-vdW-DF2": {"move_off_the_site_Å": 0.14, "height_over_the_clean_face's_outermost_atoms_Å": -4.17, "nearest_neighbours_Å": {"Ni": [2.63, 2.79, 2.79, 2.9, 2.9, 2.93], "Al": [2.63, 2.63, 2.63, 2.63, 2.63, 2.63, 2.63, 2.63]}, "bader_charge_e": 0.82, "largest_move_of_a_film_atom_Å": 0.3, "it_and_its_neighbours_Å": "Ti 0.00 0.00 -4.17; Ni 0.00 0.00 -1.54; Al -2.10 -0.02 -5.75; Al -0.02 -2.10 -5.75; Al 0.02 2.10 -5.75; Al 2.10 0.02 -5.75; Al 2.19 0.11 -2.71; Al 0.11 2.19 -2.71; Al -0.11 -2.19 -2.71; Al -2.19 -0.11 -2.71; Ni 1.97 -1.97 -4.22; Ni -1.97 1.97 -4.22; Ni 2.05 2.05 -4.27; Ni -2.05 -2.05 -4.27; Ni 0.00 0.00 -7.09"}}], "doubts": ["Some of these results are doubtful; see the notes after them."], "notes_on_the_results": {"doubts": ["The clean slab may be a magnet, as its test with spin gave no usable energy.", "The state at 1.4 Å isn't the lowest that was found. A structure with one of the film's atoms moved by over 1.5 Å lies 0.07 eV lower, in rev-vdW-DF2 on the structures' mesh, and such structures weren't sought for themselves."]}, "run_times": ["rev-vdW-DF2 single points on a crystal at several volumes in VASP, 3 runs (1 to 2 atoms): 356 to 539 s each on 16 vCPUs (AMD EPYC).", "RPBE single points on a crystal at several volumes in VASP, 3 runs (1 to 2 atoms): 28 to 63 s each on 16 vCPUs (AMD EPYC).", "BEEF-vdW single points on a crystal at several volumes in VASP, 3 runs (1 to 2 atoms): 380 to 542 s each on 16 vCPUs (AMD EPYC).", "r²SCAN+rVV10 single points on a crystal at several volumes in VASP, 3 runs (1 to 2 atoms): 86 to 160 s each on 16 vCPUs (AMD EPYC).", "a search with the learned potential PET-MAD, 3 runs (72 atoms): 48 to 83 s each on 16 vCPUs (AMD EPYC, Intel Xeon).", "rev-vdW-DF2 relaxation of a slab in VASP, with the learned potential PET-MAD choosing the steps, 5 runs (72 atoms): 341 to 1,212 s each on 16 vCPUs (AMD EPYC, Intel Xeon).", "rev-vdW-DF2 single point on a slab in VASP, with Bader's charges by critic2, 3 runs (72 atoms): 474 to 712 s each on 16 vCPUs (AMD EPYC, Intel Xeon).", "RPBE, BEEF-vdW and r²SCAN+rVV10 single points on a slab in VASP, 3 runs (72 atoms): 2,121 to 2,773 s each on 16 vCPUs (AMD EPYC, Intel Xeon).", "rev-vdW-DF2 test for spin in VASP, 3 runs (72 atoms): 5,121 to 9,793 s each on 16 vCPUs (AMD EPYC)."]}